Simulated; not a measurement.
{"formula": "Y2CoNiSn4", "space_group": "Pm", "property": "Bader charges", "method": {"name": "r²SCAN, with Bader's analysis of the density", "program": "our DFT code", "known_error": "In our tests on over 100 crystals, our DFT code's and VASP's mean charges of an element differed by 0.01 e in the median, and by about 0.3 e at most, in perchlorates, where our DFT code's match a calculation with all the electrons."}, "notes": ["Sites are numbered by element in the order of the structure's list, and are given only where an element's atoms differ by 0.05 e or more.", "A Bader charge is not an oxidation state: in a salt it's usually smaller, and in an alloy it also counts how the atoms share the space.", "Our own script averages the atoms' charges, and gives any maximum of the density on a bond between two like atoms of a non-metal or metalloid to those atoms.", "Electrons between the atoms, as in an electride, count as an atom's unless the density has a maximum there.", "The values leave out spin–orbit coupling.", "The remaining notes are on the crystal's structure and ground state.", "r²SCAN puts the magnetic metals Cr, Fe and Co too low in energy beside many of their compounds, so one that has been made can seem unstable, most of all where that element is among its competing phases."], "caution": "The crystal's structure or ground state is in some doubt; see the notes after the results.", "structure": {"cell": {"a": 4.401, "b": 4.35, "c": 9.321, "beta": 98.92}, "sites": [["Y", "1a", 0, 0, 0], ["Y", "1b", 0.3548, 0.5, 0.4653], ["Co", "1a", 0.8647, 0, 0.5835], ["Ni", "1b", 0.4816, 0.5, 0.8829], ["Sn", "1a", 0.4192, 0, 0.7344], ["Sn", "1a", 0.8297, 0, 0.3165], ["Sn", "1b", 0.5195, 0.5, 0.1478], ["Sn", "1b", 0.9297, 0.5, 0.735]], "relaxed_in": "r²SCAN", "starting_structure": "a calculated one from the Open Quantum Materials Database"}, "values": {"mean_charges_e": {"Y": 1.66, "Co": -0.65, "Ni": -0.78, "Sn": -0.47}, "charges_of_unlike_sites_e": {"Sn1": -0.22, "Sn2": -0.73, "Sn3": -0.71, "Sn4": -0.23}, "mean_basin_volumes_Å3": {"Y": 17.2, "Co": 17.2, "Ni": 17.2, "Sn": 26.9}}, "ground_state": {"method": "r²SCAN", "program": "our DFT code", "energy_above_hull_meV_per_atom": 72, "magnetic_order": "antiferromagnetic"}, "notes_on_the_results": {"notes": ["The remaining notes are on the crystal's structure and ground state.", "The crystal's relaxation began in space group Amm2 with 8 atoms in the primitive cell, and didn't keep that symmetry.", "Only some starts reach its moments, and DFT often gives such a metal moments that the real one lacks, so this one's may not be real."]}, "run_times": {"this_property": ["Our DFT code, r²SCAN single point with Bader charges (16 atoms, 288 k-points, spin-polarised): 2.1 min on 16 vCPUs (AMD EPYC)."]}}